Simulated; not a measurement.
{"formula": "Sc3AlO6", "space_group": "Cmc2_1", "property": "orbital make-up of the electronic states", "method": {"name": "r²SCAN, with Löwdin's projections of the states", "program": "our DFT code", "known_error": "In our tests on 61 crystals, our DFT code and VASP agreed within 0.05 eV on a centre and 1 point on a share nine times in ten, but another choice of orbitals often changes a share by 10 to 60% of itself, and typically moves a centre by 0.1 eV, or by 0.3 for an early metal's d and 0.7 for a metal's p."}, "notes": ["Our DFT code projects the states on free atoms' orbitals, made orthogonal by Löwdin's method, and our own script averages over energy, so counts and shares are approximate.", "A shell's centre is the mean energy of the middle 80% of its filled states, over all its element's atoms, and its marks are the means around their 10% and 90% points. Its count includes its share of the bonds, so a formally empty shell has one too.", "What a shell has below the lowest energy that is counted, as in the 2s bands of N, O and F, is left out, so its count can be short.", "Energies are from the valence-band top, and states are counted down to −12 eV. A shell may have gaps between its marks, so its centre is a mean and needn't be a level. Weight in a distant band can pull a mark far out, and the centre too.", "The shares of the highest filled and the lowest empty state are means over any states that are degenerate with them. Those within 0.3 eV can differ, since a flatter band nearby can outweigh that state.", "The rest of the states lies in shells that aren't named, such as most elements' outer s, or in no orbital, as between the atoms. Most metals' empty p shells aren't projected on, so their neighbours' counts and shares take in part of that weight.", "The d shell of Sc is wide enough to take in part of the neighbours' states, so its weight in the filled states can be too high.", "The remaining notes are on the crystal's structure and ground state.", "The gap in r²SCAN is typically 20 to 30% too narrow, by our tests."], "caution": "The crystal's structure or ground state is in some doubt; see the notes after the results.", "structure": {"cell": {"a": 8.264, "b": 10.385, "c": 5.065}, "sites": [["Sc", "4a", 0, 0.1003, 0], ["Sc", "8b", 0.192, 0.3962, 0.0557], ["Al", "4a", 0, 0.3023, 0.585], ["O", "4a", 0, 0.2861, 0.2408], ["O", "4a", 0, 0.4574, 0.7288], ["O", "8b", 0.1595, 0.2305, 0.7631], ["O", "8b", 0.1618, 0.0227, 0.2779]], "relaxed_in": "r²SCAN", "starting_structure": "a calculated one from the Alexandria database"}, "values": {"filled_shells": {"Sc 3d": {"electrons_per_atom": 1.2, "centre_eV": -2.41, "lower_mark_eV": -4.0, "upper_mark_eV": -0.8}, "Al 3p": {"electrons_per_atom": 0.7, "centre_eV": -3.27, "lower_mark_eV": -4.3, "upper_mark_eV": -1.5}, "O 2p": {"electrons_per_atom": 5.0, "centre_eV": -2.01, "lower_mark_eV": -3.9, "upper_mark_eV": -0.5}}, "shares_within_0.3_eV_of_the_valence_band_top_percent": {"O 2p": 93, "Sc 3d": 5, "the rest": 2}, "shares_within_0.3_eV_of_the_conduction_band_bottom_percent": {"Sc 3d": 86, "O 2p": 8, "Al 3p": 3, "the rest": 4}, "shares_of_the_highest_filled_state_percent": {"O 2p": 93, "Sc 3d": 5, "the rest": 2}, "shares_of_the_lowest_empty_state_percent": {"Sc 3d": 90, "O 2p": 5, "Al 3p": 2, "the rest": 2}}, "ground_state": {"method": "r²SCAN", "program": "our DFT code", "energy_above_hull_meV_per_atom": 73, "magnetic_order": "none"}, "notes_on_the_results": {"notes": ["The remaining notes are on the crystal's structure and ground state.", "The crystal lies 73 meV per atom above another structure of this formula, one from Alexandria in space group R-3."]}, "run_times": {"this_property": ["Our DFT code, r²SCAN single point with density of states (20 atoms, 80 k-points, 891-point k-mesh for the density of states): 36 s on 16 vCPUs (AMD EPYC)."]}}